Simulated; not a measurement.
{"formula": "RbLiMo3O10", "space_group": "Pnma", "property": "barrier to an ion's migration", "of": {"ion": "Li", "charge": 1, "mechanism": "interstitial", "path": "the easiest"}, "method": {"name": "r²SCAN in a supercell, on paths from nudged elastic bands in the learned potential PET-MAD", "program": "The DFT code, with UPET 0.3.1 and ASE 3.30 for the paths", "known_error": "For insulators' own interstitials we have compared only four barriers with measurements, and plain r²SCAN was 0.2 to 0.4 eV too low for F in three fluorites, and 0.06 for Ag in AgBr."}, "notes": ["The barrier is the least energy, above the lowest form of one isolated interstitial, at which the hops that were found join into an endless path. The energy to make the interstitial, its binding to other defects, and zero-point motion are left out.", "The supercell has 120 atoms and repeats every 11.5 Å, with the crystal's lattice held. The interstitial is made by adding Li⁺, against a uniform background charge, so no polaron goes with it.", "The potential's own figures, the hops' lengths, the neighbours at the saddle and the size corrections come from structures that the learned potential PET-MAD relaxed and DFT didn't. The potential was trained on r²SCAN, and has no notion of charge.", "Each energy has its own size correction, for the strain between the defect and its periodic copies, which the potential finds in a cell of 240 atoms.", "The search follows a limited number of forms and hops, and can miss a lower path.", "Fixed settings of the search for hops, unless a run says otherwise: BFGS relaxes the defect's forms to 0.015 eV/Å or for 150 steps, whichever comes first. Each hop is first relaxed halfway along, in up to 5 of the roomiest ways past the atoms in between. Only hops that may bear on a barrier, and a few more, get a band, by one of those ways. Another way gets one only if its middle lies below that band's top, so a lower way can be missed. A band starts with 5 to 9 images between its ends, and has springs of 1 eV/Å² and the improved tangent. FIRE moves it to 0.3 eV/Å or for 25 steps, and then, with its top image climbing and looser limits for the others, to 0.04 eV/Å or for 80 steps. A band that passes a resting place is split there. A top image that hasn't settled is then moved on its own, by BFGS. A hop is given up if its ends relax to other places, if over 0.12 eV/Å is left on its top image, or if an atom jumps over 2.2 Å between images. In a larger cell BFGS relaxes each form and saddle to 0.01 eV/Å or for 110 steps, with a saddle kept from moving along its unstable mode, or along its band if none is found. It counts as lost there if its fastest atom's distance to one of its 4 nearest neighbours changes by over 0.3 Å. Any band still running 120 minutes into the search is stopped, and so is any relaxation at 180 minutes.", "Fixed settings of the denser bands in PET-MAD: up to 12 hops that still have no saddle, and may decide the easiest path or the barrier that was asked for, get such bands from two starts, and keep the lower. Those have 7 to 35 images between their ends, whatever number the run has set, and springs of 5 eV/Å². FIRE moves them whole for up to 250 steps, and only then do their top images climb, by BFGS. They are given up 220 minutes into the search, and in this potential the search's other two limits on time are 180 minutes longer than usual.", "Fixed settings of DFT's correction of a hop: it takes up to 10 quasi-Newton steps, which start from the potential's force constants and move no atom over 0.2 Å. They end once the next is predicted to change the energy by under 0.02 eV, or 0.06 after the last that is allowed, and that change is added. A saddle whose first forces reach 0.15 eV/Å (rms) is also tested by a step off it, if any step is left.", "The remaining notes are on the crystal's structure and ground state.", "In a wide-gap oxide of Ti, V, Nb, Ta, Mo or W, the gap in r²SCAN is typically 0 to 15% below the measured edge of absorption, by our tests."], "values": {"barrier_eV": 0.51, "path_crosses_the_crystal": "along b", "hops_calculated_in_DFT": [{"between": "form E and form E", "atoms_move_by_Å": [1.36, 0.94, 0.94], "saddle_above_the_lowest_form_eV": 0.45}, {"between": "form A and form E", "length_Å": 2.21, "saddle_above_the_lowest_form_eV": 0.51}, {"between": "form B and form D", "atoms_move_in_step": false, "atoms_move_by_Å": [3.31, 0.92], "saddle_above_the_lowest_form_eV": 0.52}, {"between": "form B and form B", "atoms_move_in_step": false, "atoms_move_by_Å": [3.72, 0.92, 0.92], "saddle_above_the_lowest_form_eV": 0.53}], "energy_above_the_lowest_form_eV": {"form A": 0.0, "form B": 0.03, "form E": 0.43}, "neighbours_of_the_ion_that_moves_farthest": {"at_the_limiting_saddle": "2 O at 1.85 Å", "nearest_other_atom_there": "O at 2.32 Å", "nearest_O_there_had_they_not_moved": "1.70 to 2.03 Å"}, "size_correction_in_the_barrier_eV": -0.03, "by_the_learned_potential_alone": {"barrier_eV": 0.54, "energies_along_the_limiting_hop_without_size_correction_eV": [0.01, 0.1, 0.31, 0.49, 0.57, 0.51, 0.47], "limiting_hop_bows_by_Å": 0.4}}, "structure": {"cell": {"a": 8.643, "b": 7.542, "c": 13.705}, "sites": [["Rb", "4c", 0.0966, 0.25, 0.0979], ["Li", "4c", 0.0605, 0.25, 0.8489], ["Mo", "4c", 0.1745, 0.25, 0.5993], ["Mo", "8d", 0.1318, 0.0016, 0.3977], ["O", "4c", 0.1299, 0.25, 0.4339], ["O", "4c", 0.1558, 0.25, 0.7236], ["O", "4c", 0.372, 0.25, 0.5766], ["O", "4c", 0.418, 0.25, 0.9111], ["O", "8d", 0.1008, 0.0323, 0.2765], ["O", "8d", 0.1142, 0.0132, 0.5657], ["O", "8d", 0.1723, 0.0428, 0.9087]], "relaxed_in": "r²SCAN", "starting_structure": "a measured one from the Crystallography Open Database"}, "ground_state": {"method": "r²SCAN", "program": "dft", "energy_above_hull_meV_per_atom": 0, "magnetic_order": "none"}, "notes_on_the_results": {"notes": ["As the potential relaxes it, without DFT, the interstitial can rest in several forms. Form A is a pair of Li atoms 2.43 Å apart, in place of one on a site of Li. Form B, which is 0.05 eV higher, is a pair of Li atoms 2.98 Å apart, in place of one on a site of Li. Form C, which is 0.28 eV higher, is at (0.11, 0.75, 0.25), with 6 O at 2.03 to 2.19 Å, 4 Mo at 2.74 to 3.08 Å and 1 Li at 2.43 Å. Form D, which is 0.33 eV higher, is at (0.40, 0.25, 0.06), with 4 O at 1.89 to 2.00 Å. Form E, which is 0.44 eV higher, is a pair of Li atoms 3.10 Å apart, in place of one on a site of Li. Form F is 0.76 eV higher.", "For the lowest interstitial, the limiting saddle, the other forms and 1 of the other saddles, DFT's energy is that of a structure which the potential relaxed and DFT didn't, since DFT's forces on it were already small.", "On the potential's interstitial and saddle, r²SCAN found forces of 0.07 eV/Å (rms), for which the change from relaxing, under 0.02 eV, was only estimated.", "Of 32 candidate hops, the potential has a finished band for 26. The search dropped 3 of the 32 beforehand, for lying over about 5 eV halfway or for sliding to another resting place. With no correction for the cell's size, it has the limiting hop's top at 0.57 eV. The lowest hops that this calculation left to the potential are one from form A to form B, of 1.38 Å, with its top at 0.13 eV; one from form A to form C, in which 2 atoms move together, by 1.90 and 1.29 Å, at 0.60 eV; one from form E to form F, in which 2 atoms move together, by 2.80 and 0.94 Å, at 0.80 eV. Those with no finished band include one from form C to form E, in which 3 atoms move, by 3.39, 2.02 and 0.94 Å, whose roughly relaxed middle lies at 0.85 eV.", "Joining hops into one network in all three directions takes 0.92 eV, by a calculation that rests partly on structures which only the potential relaxed.", "In the supercell the potential has 0.57 eV for the saddle that limits its own easiest path, and on the same structures, with no atom moved, a second potential, PET-OMat, has 0.63 eV."]}, "run_times": {"this_property": ["The learned potential PET-MAD, relaxations and nudged elastic bands for an interstitial's hops, then single points of the smaller cell in PET-OMat (121 atoms, at least 26 paths, minima and saddles relaxed again with 241 atoms): 3.1 h on 16 vCPUs (AMD EPYC).", "The learned potential PET-MAD, finite-difference Hessian to precondition DFT's steps, 7 runs (121 atoms): 2.0 to 2.3 min each on 4 vCPUs, summing to 16 min.", "r²SCAN single point, 9 runs (121 atoms, 1 k-point, charged cell): 10 to 19 s each on 16 vCPUs (AMD EPYC), summing to 2.2 min.", "Together these used 51 vCPU-hours."]}}